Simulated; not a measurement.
{"formula": "Y5ScN6", "space_group": "C2/m", "property": "point defect", "of": {"defect": "interstitial N"}, "method": {"name": "HSE06 supercell at one k-point, with the atoms held where r²SCAN left them after a search in PBEsol, and corrected for its size", "program": "VASP 6.6.1, with our DFT code for the band gap and the permittivities, our DFT code for the step to the valence-band top, and pydefect 0.10.1 for the correction", "known_error": "This sort of defect wasn't checked systematically, but donors' levels deeper than 0.1 eV were 0.3 eV from measured ones on average, and anion vacancies' 0.5 eV. Any check of this hybrid's levels against measurement, here or in the notes, used r²SCAN's step from the supercell's highest filled level to the valence-band top. None was repeated with the hybrid's own step, which is used here. That step is calculated in our DFT code, and is taken to be the same in VASP."}, "notes": ["Charges from +3 to −3 were calculated, in a supercell of 60 atoms whose images lie 9.7 Å apart. There, at one mean-value k-point, away from Γ, VASP relaxed 24 defect structures with PBEsol, and then, with r²SCAN, the best at each charge that the defect held. A relaxation stops, often at its first step in the second functional, once it is predicted to gain under 4 meV more in the first or 8 meV in the second, and that gain is counted. One that runs out of steps may have up to 50 meV left. The size correction (after Kumagai and Oba) uses a static permittivity of 94 to 135 by axis.", "Each charge's spin was chosen at a k-point that splits degenerate levels, and in PBEsol unless another came close there, so a higher one may be the true one. Only its likeliest places were calculated, so a lower one may have been missed. Only the nearest neighbours are listed, so longer bonds may be left out."], "caution": "Some of these results are doubtful; see the notes after them.", "structure": {"cell": {"a": 5.923, "b": 10.26, "c": 5.92, "beta": 109.47}, "sites": [["Y", "2a", 0, 0, 0], ["Y", "4g", 0, 0.335, 0], ["Y", "4h", 0, 0.1669, 0.5], ["Sc", "2d", 0, 0.5, 0.5], ["N", "4i", 0.2568, 0, 0.7452], ["N", "8j", 0.2443, 0.3375, 0.7455]], "relaxed_in": "r²SCAN", "starting_structure": "a calculated one from the Alexandria database"}, "values": {"host_band_gap_eV": 1.07, "stable_charges": [1, 0, -1], "transition_levels": [{"charges": "+1/0", "above_valence_band_eV": 0.49, "below_conduction_band_eV": 0.58}, {"charges": "0/-1", "above_valence_band_eV": 0.49, "below_conduction_band_eV": 0.58}]}, "ground_state": {"method": "r²SCAN", "program": "our DFT code", "energy_above_hull_meV_per_atom": 35, "magnetic_order": "none"}, "notes_on_the_results": {"notes": ["VASP then ran HSE06 on five of the defect's structures and on the perfect cell, with the atoms held. Those are the states that were stable in r²SCAN or might become so, and the hybrid hasn't tested any other charge. The valence-band top is the perfect cell's highest level, moved by HSE06's own step from its k-point to the true top, and the gap of 1.1 eV is HSE06's by our DFT code. The step from the perfect cell's highest filled level to the valence-band top is 0.44 eV, by two HSE06 runs in our DFT code on r²SCAN's structures: the perfect supercell at its one k-point, and the crystal's own cell on a k-mesh. Having only one k-point shifts that level, usually downwards through the exact exchange, and counting the step from it cancels that error.", "As the Fermi level rises through the gap, the defect's charge goes from +1 to 0, then −1. (+1/0) lies 0.49 eV above the valence-band top and 0.58 eV below the conduction-band bottom. (0/−1) lies 0.49 eV above the valence-band top and 0.58 eV below the conduction-band bottom.", "Counting from the valence-band top, the study from r²SCAN's energies, in the same gap, has (+3/+2) at 0.15 eV; (+2/+1) at 0.18 eV; (+1/0) at 0.57 eV; (0/−1) at 0.60 eV. Not all of that study's levels are settled. That study's figures are by VASP.", "At a charge of −1, it has 1 N at 1.32 Å. At a charge of 0, with one unpaired electron and 54% of the atoms' spin on two N, it has 1 N at 1.29 Å. At a charge of +1, with two unpaired electrons and 58% of the atoms' spin on two N, it has 1 N at 1.24 Å.", "At a charge of +3, HSE06 leaves a force of 1.8 eV/Å, net of any in the perfect cell, on an atom of a localised state that misses being stable by 0.20 eV, so that state might gain up to some tenths of an eV by relaxing.", "The charge 0 is stable by only 0.01 eV, which is within this method's error, so it may not be stable at all.", "The remaining notes are on the crystal's structure and ground state.", "At its size, the gap in r²SCAN is typically 20 to 40% too narrow, by our tests, and can be under half the real one."]}, "run_times": {"this_property": ["Our DFT code, r²SCAN single point (12 atoms, 4×4×4 k-mesh): 7 s on 4 vCPUs (AMD EPYC).", "Our DFT code, HSE06 single point with band energies (12 atoms, 100 k-points, bands at 5 k-points): 63 s on 16 vCPUs (AMD EPYC).", "Our DFT code, r²SCAN single point with band energies (12 atoms, 5×5×5 k-mesh, bands at 4 k-points): 13 s on 4 vCPUs (AMD EPYC).", "Our DFT code, r²SCAN DFPT Γ-point phonons, permittivity and Born charges with their ground state (12 atoms, 135 k-points, 525-point k-mesh for the density and further k-points of its own for the field's response): 1.7 min on 16 vCPUs (AMD EPYC).", "pydefect, finite-size charge corrections, 33 runs: 2 to 4 s each on 4 vCPUs (Intel Xeon), summing to 74 s.", "Our DFT code, HSE06 single point of the perfect supercell for the step to the valence-band top (60 atoms, 1 k-point): 13 s on 16 vCPUs (Intel Xeon).", "Our DFT code, HSE06 single point with band edges for the step to the valence-band top (12 atoms, 125 k-points): 18 s on 16 vCPUs (Intel Xeon).", "Its runs, timed or not, include those on the perfect crystal, and the semilocal search for the defect's structures."]}}